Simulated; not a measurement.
{"formula": "Zr2Ti5Ni2Zn", "space_group": "P4/mbm", "property": "plasma frequency and Fermi velocity", "method": {"name": "r²SCAN", "program": "The DFT code and BoltzTraP2 26.3.1", "known_error": "In our tests on 28 metals, its plasma frequencies missed the measured ones by 13% in the median and were mostly too high, most of all in the magnets Fe and FeSn, at 1.7 and 2.6 times the measured."}, "notes": ["BoltzTraP2 interpolated the bands from 180 irreducible k-points. The sums over the Fermi surface are at 300 K, without spin–orbit coupling. The plasma frequency is Drude's, unscreened. All electrons are taken to have one mean free path λ, which isn't calculated. Correlations that make electrons heavier are left out."], "structure": {"cell": {"a": 10.376, "c": 3.129}, "sites": [["Zr", "4g", 0.177, 0.677, 0], ["Ti", "2c", 0, 0.5, 0.5], ["Ti", "8j", 0.0587, 0.2036, 0.5], ["Ni", "4g", 0.3736, 0.8736, 0], ["Zn", "2a", 0, 0, 0]], "relaxed_in": "r²SCAN", "starting_structure": "a calculated one from the Alexandria database"}, "values": {"plasma_frequency_eV": 2.64, "rms_fermi_velocity_1e5_m_per_s": 2.13, "resistivity_times_mean_free_path_1e-16_ohm_m2": 16.7, "lowest_plasma_frequency_eV": 1.43, "highest_plasma_frequency_eV": 4.1, "resistivity_times_mean_free_path_along_best_axis_1e-16_ohm_m2": 7.46, "resistivity_times_mean_free_path_along_worst_axis_1e-16_ohm_m2": 43.4}, "ground_state": {"method": "r²SCAN", "program": "dft", "energy_above_hull_meV_per_atom": 39, "magnetic_order": "none"}, "notes_on_the_results": {"notes": ["The plasma frequency is 1.43 eV in the ab plane and 4.10 along c, with a root mean square of 2.64. On their own k-mesh, these sums have 0.99 states per eV and atom at the Fermi level.", "The resistivity times λ is 43.4 × 10⁻¹⁶ Ω m² in the ab plane and 7.46 along c, with a harmonic mean of 16.7."]}, "run_times": {"this_property": ["r²SCAN single point with band energies, 5 runs (20 atoms, 126 k-points): from 16 s (bands at 42 k-points) to 72 s (bands at 320 k-points) on 16 vCPUs (Intel Xeon), summing to 3.8 min.", "BoltzTraP2, band interpolation and Boltzmann transport, 3 runs (20 atoms, 18 bands): from 3 s (42 irreducible k-points) to 3 s (180 irreducible k-points) on 4 vCPUs (AMD EPYC), summing to 9 s.", "Together these used 62 vCPU-minutes."]}}